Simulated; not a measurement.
{"formula": "LiSnF5", "space_group": "C2/c", "property": "refractive index and optical absorption", "method": {"name": "r²SCAN by independent particles, moved to HSE06's gap, without excitons, local fields, phonons or spin–orbit coupling", "program": "dft", "known_error": "In our tests on 54 crystals with direct gaps over 1.2 eV, it missed the refractive index measured below the gap by 3% on average, while Abbe numbers were about a quarter too high, and absorption near the edge was often only half the measured."}, "notes": ["The onsets rest on HSE06's gap, which is too narrow in such halides, and leave out excitons, which lower a real edge and so take back part of that error. In our tests on five, that gap lay from 1.5 eV under the measured edge of absorption to 0.3 above it.", "The remaining notes are on the crystal's structure and ground state.", "The gap of a halide in r²SCAN is typically 25 to 35% too narrow, by our tests."], "values": {"refractive_index_at_long_wavelengths": 1.39, "electronic_permittivity": 1.94, "refractive_index_at_589_nm": 1.4, "refractive_index_at_589_nm_by_polarisation": {"at 3° from c": 1.39, "nearly perpendicular to the bc plane": 1.4, "along b": 1.41}, "birefringence_at_long_wavelengths": 0.014, "birefringence_at_589_nm": 0.014, "abbe_number": 84, "onset_of_direct_absorption_at_1_per_μm_eV": 7.65, "onset_above_band_gap_eV": 0.39, "onset_of_direct_absorption_at_10_per_μm_eV": 8.06, "direct_absorption_at_589_nm_per_μm": 0, "efficiency_of_an_ideal_solar_cell_0.5_μm_thick_by_direct_absorption_percent": 0.0}, "structure": {"cell": {"a": 8.201, "b": 7.079, "c": 7.886, "beta": 119.65}, "sites": [["Li", "4e", 0, 0.4248, 0.25], ["Sn", "4a", 0, 0, 0], ["F", "4e", 0, 0.9208, 0.25], ["F", "8f", 0.0381, 0.2612, 0.453], ["F", "8f", 0.231, 0.4583, 0.8512]], "relaxed_in": "r²SCAN", "starting_structure": "a calculated one from the Alexandria database"}, "ground_state": {"method": "r²SCAN", "program": "dft", "energy_above_hull_meV_per_atom": 8, "magnetic_order": "none"}, "notes_on_the_results": {"notes": ["Every transition is moved up by 1.48 eV, which makes the least direct gap 7.26 eV, as in HSE06. That is also its band gap.", "The transition across r²SCAN's least direct gap, at Γ, is forbidden or nearly so: its Kane energy 2|p|²/m is under 0.01 eV. The first transition at that point whose mean Kane energy is 1 eV or more lies 0.50 eV higher.", "Direct absorption that is under 1 per μm, but can still matter in a thick piece, begins at the least direct gap of 7.26 eV.", "Some polarisation reaches 1 per μm at 7.62 eV, and at 7.73 eV all of them do, a spread of 0.11 eV. The first polarisation lies at 4° from a and the last perpendicular to the ab plane, 88° apart.", "Up to 14 eV, the mean ε₂, smoothed by 0.1 eV, has peaks of 0.88 at 10.0 eV, 1.1 at 11.2 eV and 1.2 at 12.3 eV."]}, "run_times": {"this_property": ["HSE06 single point with band energies (14 atoms, 32 k-points, bands at 2 k-points): 9 s on 16 vCPUs (AMD EPYC).", "r²SCAN single point with independent-particle optics (14 atoms, 75 k-points, 98 bands, k·p interpolation between the k-points): 43 s on 4 vCPUs (AMD EPYC).", "r²SCAN single point with independent-particle optics (14 atoms, 75 k-points, 1 k-point for the optics, 30 empty bands): 9 s on 4 vCPUs (AMD EPYC).", "Together these used 5.9 vCPU-minutes."]}}